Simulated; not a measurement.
{"material": "amorphous SiO₂/largely crystalline HfO₂ with an oxide layer of 50% Bi and 50% Zr", "family": "dipole layers between amorphous silica and largely crystalline hafnia", "design": {"dopant": "Bi", "codopant": "Zr", "share": 50}, "added_cations_1e14_per_cm2": {"Bi": 3.63, "Zr": 3.63}, "method": "Learned potentials made this structure. NEP89 quenched the two films, and PET-MAD relaxed them, and then, with every mass set to 25 u, melted the middle of the stack at 5000 K, held it at 3200 K for 4.5 ps, cooled it to 1400 K in 9 ps and then to 100 K, and relaxed it. r²SCAN at 500 eV (PAW, Γ point, dipole correction) then relaxed it for up to 12 steps, towards 0.12 eV/Å. Atoms tagged 0 stayed where the potentials put them, and those tagged 2 moved as one body. The undoped stacks' and crystalline oxides' values were calculated beforehand in the DFT code, with the same PAW files. A threshold shift is the vacuum step of a blank, which is the same stack with a layer of HfO₂, less this stack's.", "check_against_measurements": "This method missed its check: for six elements, differences between mean shifts were 0.32 V off, where 0.25 was allowed and predicting no change gives 0.44. That supports a large change's direction, and not its size. The other quantities are unchecked. No measured shift was compared for Bi. No measured shift was compared for Zr.", "limits": "There is no silicon channel, gate metal or fixed charge, and the layer was put at the interface by hand. The potentials have no explicit long-range electrostatics. PET-MAD's energies favour large dipoles more than r²SCAN's do, so it probably exaggerates differences between layers. The slab's free faces can set its gap. The melt's height is fixed by an assumed volume for each oxide, which the added thickness mostly repeats.", "note": "This is one small glass. Its step scatters from glass to glass by 0.6 to 1.2 V, depending on the layer, so only the mean of many is a prediction. A state's shares are as the DFT code divides it among the atoms, and another division would give other shares.", "zero_of_the_shifts": "The blank only adds HfO₂ to HfO₂, which should shift nothing, yet its vacuum step lies 0.26 ± 0.05 V from that of the stack with no layer, for an unknown cause. So the zero of these shifts is unsure by about that much, and those from the blank were mostly more negative than the measured ones.", "threshold_shift_of_all_cells_V": {"mean": -0.333, "standard_error": 0.068, "cells": 127, "mean_from_the_stack_with_no_layer": -0.069}, "r2SCAN": {"vacuum_step_hafnia_less_silica_eV": -1.514, "slab_gap_eV": 2.989, "highest_filled_state_shares": {"O": 0.95, "Si": 0.04, "Hf": 0.0, "Bi": 0.0, "Zr": 0.01}, "lowest_empty_state_shares": {"O": 0.41, "Si": 0.02, "Hf": 0.01, "Bi": 0.52, "Zr": 0.05}, "threshold_shift_V": -0.075, "largest_force_left_eV_per_angstrom": 0.179, "dopants": {"Bi": {"effective_coordination_number": 3.13, "oxygen_bond_angstrom": 2.137, "share_of_its_oxygens_on_Si": 0.5, "share_of_its_oxygens_on_Hf": 0.25}, "Zr": {"effective_coordination_number": 5.18, "oxygen_bond_angstrom": 2.074, "share_of_its_oxygens_on_Si": 0.2, "share_of_its_oxygens_on_Hf": 0.75}}, "Si_O_Si_bridges": 42, "oxygens_on_one_Si": 13, "O_O_bonds": 0}, "structure_from_the_learned_potentials": {"cell_angstrom": [10.5, 10.5, 29.0], "elements": "O Si O O Si O O O O O O O Si Si O O Si Si O O Si O O O O O O Si Si O Si Si O Si Si Si O Si O O O Si Si O O O O O Si Si O O Si Si O O O O O O Si O O O O Si O O O O Si O O O O Hf O O Hf O O O O O O O Hf O O O O O O Hf O O O O Hf O O O Hf Hf O O Hf Hf O O O O O O O O Hf O Hf O Hf Hf O Hf O Hf O Hf O Hf Hf O Hf O O Hf O Hf Hf O O Hf O Hf Bi Bi O O Zr O O Zr O O O O Bi Bi Zr Zr O O O O O O", "tags": "1110101000100111000001001001111110110001010111110001001000010100101100101222221122111122212121221122121111222111111212221222212121112121222112111111111111111111111111", "positions_angstrom": [[4.331, 5.754, 9.758], [0.778, 8.665, 10.647], [0.861, 2.499, 11.059], [10.174, 3.996, 5.012], [5.208, 2.913, 11.036], [6.128, 1.006, 5.49], [4.403, 9.136, 10.153], [4.032, 7.667, 8.113], [0.287, 7.834, 7.328], [8.171, 8.088, 7.677], [7.021, 9.21, 10.846], [9.475, 1.37, 5.403], [5.433, 10.312, 6.384], [3.375, 4.505, 9.34], [9.985, 8.592, 9.647], [9.311, 10.341, 11.636], [9.619, 8.668, 8.077], [2.504, 10.096, 6.646], [2.319, 4.42, 5.39], [2.261, 8.677, 5.843], [0.765, 8.012, 5.783], [6.872, 6.635, 9.755], [1.303, 0.606, 6.273], [10.314, 9.224, 5.172], [5.138, 9.771, 12.55], [5.412, 8.695, 6.066], [7.575, 3.194, 5.314], [8.055, 2.224, 16.817], [3.291, 0.862, 15.301], [5.731, 1.866, 9.916], [5.494, 8.83, 11.313], [0.715, 4.071, 10.73], [9.997, 4.17, 9.664], [4.936, 7.294, 6.809], [5.717, 0.729, 13.177], [5.685, 5.942, 10.622], [6.409, 2.52, 7.616], [6.594, 1.3, 8.677], [6.242, 6.45, 7.256], [3.788, 3.306, 10.337], [8.523, 5.543, 8.236], [7.834, 0.15, 11.026], [10.264, 0.127, 6.057], [7.93, 0.822, 9.514], [0.251, 7.432, 16.637], [7.068, 1.002, 12.132], [6.469, 4.363, 19.987], [2.345, 2.182, 15.065], [9.132, 2.937, 5.72], [0.816, 5.0, 5.644], [6.099, 10.469, 7.867], [1.885, 4.812, 9.85], [6.217, 2.586, 5.991], [9.75, 4.507, 8.109], [0.406, 7.777, 11.984], [9.269, 3.171, 7.324], [0.504, 5.069, 7.242], [4.152, 6.164, 5.932], [0.719, 6.55, 5.08], [2.064, 7.905, 9.954], [3.755, 4.588, 6.163], [8.908, 8.831, 14.861], [2.544, 9.824, 8.238], [3.454, 4.271, 7.727], [1.396, 10.106, 11.042], [7.463, 6.754, 8.249], [5.048, 2.198, 12.458], [0.604, 4.939, 12.109], [3.888, 0.28, 6.243], [4.923, 3.544, 5.664], [3.261, 8.652, 9.128], [9.679, 10.195, 7.52], [1.201, 9.403, 18.008], [2.708, 2.435, 21.968], [10.482, 2.427, 22.163], [4.112, 7.676, 22.458], [2.74, 0.678, 23.919], [7.992, 0.679, 23.92], [10.347, 4.214, 18.724], [6.308, 9.262, 17.38], [10.476, 5.923, 22.167], [7.986, 4.178, 23.934], [1.269, 0.537, 20.04], [3.998, 9.401, 18.515], [0.626, 2.329, 18.472], [3.85, 7.636, 20.306], [9.359, 4.174, 22.459], [2.736, 4.175, 23.929], [0.302, 0.672, 23.978], [2.021, 5.056, 14.664], [2.7, 5.921, 21.971], [8.48, 2.82, 18.281], [7.95, 5.921, 21.973], [7.704, 5.941, 19.806], [7.959, 2.437, 21.973], [10.483, 9.422, 22.159], [6.759, 1.252, 16.882], [1.316, 7.794, 20.083], [1.45, 2.426, 23.551], [7.989, 7.674, 23.924], [9.161, 6.044, 14.221], [5.548, 7.681, 23.988], [1.98, 8.51, 16.103], [10.354, 0.497, 18.577], [6.254, 5.749, 17.718], [9.006, 4.174, 20.336], [4.112, 4.178, 22.458], [6.701, 2.429, 23.555], [5.229, 9.426, 22.166], [5.646, 2.432, 18.769], [9.092, 0.676, 20.19], [4.619, 4.11, 16.328], [7.783, 3.502, 15.868], [3.805, 4.186, 20.355], [3.803, 0.932, 16.833], [0.298, 7.675, 23.983], [4.859, 4.25, 18.562], [5.552, 0.678, 23.981], [9.364, 7.672, 22.455], [5.545, 4.178, 23.987], [7.748, 9.339, 19.846], [4.118, 0.679, 22.454], [2.737, 7.674, 23.926], [6.696, 5.927, 23.558], [5.233, 2.43, 22.166], [7.358, 2.478, 19.949], [5.226, 5.929, 22.172], [2.562, 9.457, 19.889], [2.707, 9.425, 21.97], [2.44, 5.94, 19.95], [10.385, 7.602, 18.653], [3.026, 3.262, 18.136], [1.449, 9.422, 23.551], [1.24, 4.127, 20.234], [7.959, 9.425, 21.971], [2.317, 2.407, 19.859], [0.295, 4.173, 23.985], [9.369, 0.674, 22.453], [6.699, 9.426, 23.553], [3.785, 0.81, 20.2], [9.183, 1.038, 16.55], [1.445, 5.922, 23.555], [9.075, 7.642, 20.336], [5.222, 0.522, 18.152], [0.514, 0.925, 12.349], [2.066, 6.34, 12.743], [6.816, 0.168, 14.399], [3.705, 7.746, 16.482], [0.214, 5.865, 15.405], [6.567, 7.673, 19.624], [9.039, 9.298, 18.275], [4.901, 7.646, 18.211], [1.337, 7.439, 14.436], [0.49, 4.246, 16.617], [2.266, 10.124, 15.068], [9.037, 5.927, 18.327], [6.375, 5.055, 15.689], [8.87, 7.793, 13.085], [2.516, 3.736, 16.162], [7.694, 10.008, 15.947], [3.73, 5.97, 18.404], [4.52, 0.866, 14.332], [1.015, 5.886, 18.54], [5.429, 7.189, 11.698], [5.986, 4.426, 11.193], [6.598, 0.456, 19.809]]}, "structure_after_r2SCAN": {"cell_angstrom": [10.5, 10.5, 29.0], "elements": "O Si O O Si O O O O O O O Si Si O O Si Si O O Si O O O O O O Si Si O Si Si O Si Si Si O Si O O O Si Si O O O O O Si Si O O Si Si O O O O O O Si O O O O Si O O O O Si O O O O Hf O O Hf O O O O O O O Hf O O O O O O Hf O O O O Hf O O O Hf Hf O O Hf Hf O O O O O O O O Hf O Hf O Hf Hf O Hf O Hf O Hf O Hf Hf O Hf O O Hf O Hf Hf O O Hf O Hf Bi Bi O O Zr O O Zr O O O O Bi Bi Zr Zr O O O O O O", "tags": "1110101000100111000001001001111110110001010111110001001000010100101100101222221122111122212121221122121111222111111212221222212121112121222112111111111111111111111111", "positions_angstrom": [[4.323, 5.782, 9.753], [0.75, 8.706, 10.621], [0.938, 2.565, 11.024], [10.174, 3.996, 5.012], [5.172, 2.938, 10.97], [6.128, 1.006, 5.49], [4.386, 9.108, 10.168], [4.032, 7.667, 8.113], [0.287, 7.834, 7.328], [8.171, 8.088, 7.677], [7.0, 9.186, 10.798], [9.475, 1.37, 5.403], [5.433, 10.312, 6.384], [3.348, 4.552, 9.321], [9.95, 8.63, 9.642], [9.211, 10.37, 11.705], [9.619, 8.668, 8.077], [2.504, 10.096, 6.646], [2.319, 4.42, 5.39], [2.261, 8.677, 5.843], [0.765, 8.012, 5.783], [6.875, 6.639, 9.751], [1.303, 0.606, 6.273], [10.314, 9.224, 5.172], [5.18, 9.641, 12.59], [5.412, 8.695, 6.066], [7.575, 3.194, 5.314], [7.391, 2.514, 16.547], [2.806, 1.117, 14.846], [5.687, 1.841, 9.9], [5.489, 8.774, 11.301], [0.717, 4.13, 10.71], [9.988, 4.167, 9.657], [4.936, 7.294, 6.809], [5.42, 0.762, 13.064], [5.688, 5.929, 10.595], [6.409, 2.52, 7.616], [6.594, 1.3, 8.677], [6.242, 6.45, 7.256], [3.766, 3.325, 10.268], [8.523, 5.543, 8.236], [7.755, 0.155, 11.042], [10.264, 0.127, 6.057], [7.909, 0.844, 9.546], [-0.349, 7.982, 16.329], [6.9, 0.919, 12.141], [5.751, 4.664, 19.722], [1.948, 2.457, 14.436], [9.132, 2.937, 5.72], [0.816, 5.0, 5.644], [6.099, 10.469, 7.867], [1.87, 4.884, 9.822], [6.217, 2.586, 5.991], [9.75, 4.507, 8.109], [0.301, 7.83, 11.926], [9.269, 3.171, 7.324], [0.504, 5.069, 7.242], [4.152, 6.164, 5.932], [0.719, 6.55, 5.08], [2.036, 7.928, 9.948], [3.755, 4.588, 6.163], [8.004, 8.956, 14.696], [2.544, 9.824, 8.238], [3.454, 4.271, 7.727], [1.346, 10.152, 11.005], [7.463, 6.754, 8.249], [4.967, 2.28, 12.409], [0.554, 5.012, 12.062], [3.888, 0.28, 6.243], [4.923, 3.544, 5.664], [3.247, 8.646, 9.124], [9.679, 10.195, 7.52], [0.446, 9.815, 17.813], [1.914, 2.798, 21.623], [9.689, 2.79, 21.818], [3.319, 8.04, 22.113], [1.947, 1.041, 23.574], [7.198, 1.042, 23.574], [9.627, 4.544, 18.334], [5.638, 9.58, 17.439], [9.682, 6.286, 21.822], [7.192, 4.541, 23.589], [0.482, 0.898, 19.831], [3.072, 9.764, 17.99], [-0.08, 2.646, 18.199], [3.078, 8.076, 19.936], [8.565, 4.537, 22.113], [1.942, 4.538, 23.584], [-0.492, 1.035, 23.633], [1.649, 5.339, 14.646], [1.906, 6.284, 21.626], [7.82, 3.237, 17.958], [7.156, 6.284, 21.628], [6.973, 6.237, 19.449], [7.165, 2.8, 21.628], [9.689, 9.785, 21.814], [6.226, 1.472, 16.954], [0.546, 8.08, 19.735], [0.656, 2.789, 23.206], [7.195, 8.038, 23.579], [8.907, 6.262, 14.119], [4.754, 8.044, 23.643], [1.536, 8.86, 15.972], [9.607, 0.852, 18.312], [5.6, 6.1, 17.534], [8.299, 4.569, 19.991], [3.318, 4.541, 22.113], [5.907, 2.792, 23.21], [4.435, 9.789, 21.821], [4.894, 2.761, 18.528], [8.273, 1.062, 19.836], [4.034, 4.412, 16.12], [7.009, 3.708, 15.542], [3.025, 4.536, 20.044], [3.364, 1.46, 16.33], [-0.496, 8.038, 23.638], [4.161, 4.588, 18.318], [4.758, 1.041, 23.636], [8.57, 8.036, 22.11], [4.751, 4.541, 23.642], [6.898, 9.638, 19.461], [3.324, 1.043, 22.109], [1.943, 8.037, 23.58], [5.902, 6.29, 23.213], [4.44, 2.793, 21.82], [6.641, 2.752, 19.604], [4.432, 6.292, 21.827], [1.758, 9.809, 19.534], [1.913, 9.788, 21.625], [1.656, 6.273, 19.583], [9.634, 7.959, 18.296], [2.368, 3.497, 17.866], [0.655, 9.785, 23.205], [0.487, 4.529, 19.844], [7.165, 9.788, 21.626], [1.543, 2.751, 19.556], [-0.499, 4.536, 23.639], [8.575, 1.037, 22.108], [5.905, 9.789, 23.207], [3.02, 1.126, 19.782], [8.567, 1.366, 16.292], [0.651, 6.285, 23.21], [8.303, 8.017, 19.963], [4.442, 0.875, 17.95], [0.491, 1.011, 12.301], [1.878, 6.498, 12.753], [6.202, 0.651, 14.521], [3.286, 7.99, 16.153], [-0.147, 6.188, 15.398], [5.783, 7.938, 19.456], [8.276, 9.657, 17.903], [4.168, 7.996, 18.003], [1.035, 7.705, 14.377], [-0.059, 4.363, 16.308], [1.635, 10.482, 14.938], [8.342, 6.281, 17.938], [5.755, 5.391, 15.492], [8.612, 7.981, 12.936], [1.989, 3.792, 15.86], [7.125, 10.223, 15.922], [3.02, 6.29, 18.132], [3.842, 0.693, 13.763], [0.322, 6.24, 18.018], [5.462, 7.145, 11.705], [5.993, 4.41, 11.13], [5.772, 0.772, 19.639]]}, "run_times": ["melt and quench of 2 cells with the learned potential PET-MAD, 64 runs (166 atoms): 2,964 to 5,564 s each on 4 vCPUs (AMD EPYC).", "r²SCAN relaxation, 128 runs (166 atoms): 110 to 725 s each on 16 vCPUs (AMD EPYC, Intel Xeon).", "HSE06 single point, 4 runs (166 atoms): 494 to 808 s each on 16 vCPUs (AMD EPYC, Intel Xeon)."]}